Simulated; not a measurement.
{"formula": "NaCaMgCrSi4O12", "space_group": "C2", "property": "magnetic ground state among collinear orders", "method": {"name": "r²SCAN+U (U = 1 eV on Cr)", "program": "dft", "known_error": "On oxides and halides with a U in our tests, it told rightly whether a magnet has a net moment or is an antiferromagnet in 158 of 184, missed measured ordered moments by 0.3 μB on average, and gave an order to 10 of 11 that really have none. Its competing phases and elements may have used any of our builds. Put on one zero, their energies agreed within 0.13 meV per atom in nine of ten, but about one magnetic run in fifty ended in another state."}, "notes": ["The moments are spins alone, and a site's is that within a sphere whose radius is about 0.4 of its atom's shortest bond.", "In our tests on oxides, the gap in r²SCAN with a U missed measured ones by 0.5 eV on average, and was about as often too wide as too narrow."], "caution": "Some of these results are doubtful; see the notes after them.", "structure": {"cell": {"a": 9.661, "b": 8.807, "c": 5.269, "beta": 106.7}, "sites": [["Na", "2a", 0, 0.0006, 0], ["Ca", "2b", 0, 0.6016, 0.5], ["Mg", "2a", 0, 0.3891, 0], ["Cr", "2b", 0, 0.2054, 0.5], ["Si", "4c", 0.2093, 0.8916, 0.5144], ["Si", "4c", 0.2117, 0.7065, 0.022], ["O", "4c", 0.1142, 0.2158, 0.8787], ["O", "4c", 0.1155, 0.3814, 0.4013], ["O", "4c", 0.1383, 0.5462, 0.9343], ["O", "4c", 0.1395, 0.0556, 0.4402], ["O", "4c", 0.1446, 0.7822, 0.2498], ["O", "4c", 0.1513, 0.8115, 0.7475]], "relaxed_in": "r²SCAN+U (U = 1 eV on Cr)", "starting_structure": "a calculated one from the Materials Project"}, "values": {"magnetic_order": "ferromagnetic", "kind_of_order_is_decided_in_this_method": false, "net_moment_μB_per_formula_unit": 3.0, "magnetisation_T": 0.16, "site_moments_μB": {"Cr": 2.45}, "list_of_orders": [{"order": "spins opposed in all of the Cr–Cr pairs at 5.27 Å and none at 6.54 Å", "energy_meV_per_magnetic_atom": 0.0}, {"order": "parallel spins", "energy_meV_per_magnetic_atom": 0}, {"order": "spins opposed in all of the Cr–Cr pairs at 5.27 Å and half at 6.54 Å", "energy_meV_per_magnetic_atom": 0.3}, {"order": "spins opposed in none of the Cr–Cr pairs at 5.27 Å and half at 6.54 Å", "energy_meV_per_magnetic_atom": 0.3}]}, "ground_state": {"method": "r²SCAN+U", "program": "dft", "energy_above_hull_meV_per_atom": 0}, "notes_on_the_results": {"notes": ["By their coarse meshes of k-points, the list's energies can be several meV off.", "The lowest orders that were compared lie within 1 meV per magnetic atom of each other, so in this method the crystal would order only below about 10 K, if at all, unless other pairs of spins couple more strongly.", "The magnetic order is undecided, since the lowest states are too close to rank with confidence. One of them has opposed spins and no net moment, and the values are for another.", "This is the lowest state found from seven collinear starts. The list's distances and energies, per Cr, are from rougher runs with fewer k-points, on the structure relaxed from parallel spins. With the full k-points, and relaxed only where that promised a gain, the best other state lies within 0.1 meV per Cr of it. The gap depends on the order: in r²SCAN+U and on the same k-points, another state, with opposed spins and no net moment, has a gap that is 0.06 eV wider. In the rougher runs, an opposed order at +0.6 meV per Cr has a gap in r²SCAN+U that is 0.24 eV wider than parallel spins'. The list leaves out further states, from +0.6 up."]}}